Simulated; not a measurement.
{"formula": "Ti3Ge", "space_group": "Cmcm", "property": "relaxed structure and formation energy", "method": {"name": "r²SCAN", "program": "dft", "known_error": "On alloys and other crystals with few anions or none in our tests, it missed measured formation enthalpies by 0.05 eV per atom and volumes by 1.5% on average. Its competing phases and elements may have used any of our builds. Put on one zero, their energies agreed within 0.13 meV per atom in nine of ten, but about one magnetic run in fifty ended in another state."}, "notes": ["A learned potential took the relaxation's first steps, and DFT finished it. No distortion of lower symmetry was looked for, except any that an order of spins or orbitals brings, so the crystal may be unstable against one.", "The hull is built from a list of measured and predicted phases of these elements, in the same method. Most of those were relaxed by a learned potential and then loosely by DFT, which in a few left the potential's cell as it was.", "In our tests the cohesive energies of 22 transition metals missed by 0.4 eV per atom on average, and a compound carries its elements' errors in proportion.", "The states at the Fermi level are averaged over about 0.1 eV.", "A label such as Ti1 counts that element's sites, in the structure's order.", "The formation energy is relative to ω-Ti (lower in r²SCAN than its usual form) and diamond Ge."], "caution": "Some of these results are doubtful; see the notes after them.", "values": {"formation_energy_eV_per_atom": -0.456, "energy_above_hull_meV_per_atom": 47, "cohesive_energy_eV_per_atom": 4.94, "band_gap_eV": 0.0, "states_at_fermi_level_per_eV_per_atom": 0.61, "unenhanced_sommerfeld_coefficient_mJ_per_K2_per_mol_of_atoms": 1.44, "density_g_per_cm3": 5.6, "volume_Å3_per_atom": 16.02, "magnetic_order": "antiferromagnetic", "kind_of_order_is_decided_in_this_method": false, "net_moment_μB_per_formula_unit": 0.0, "dimensions_of_bonding": 3, "is_polar": false, "nearest_neighbours_Å": {"Ti–Ti": 2.71, "Ti–Ge": 2.72}, "neighbours": {"Ti1": "10 Ti (2 at 2.71, 6 at 2.85 and 2 at 3.35 Å) and 4 Ge (2 at 2.92 and 2 at 3.06 Å)", "Ti2": "8 Ti (7 at 2.71 to 2.91 and 1 at 3.35 Å) and 4 Ge (1 at 2.72, 2 at 2.74 and 1 at 2.84 Å)", "Ge": "12 Ti at 2.72 to 3.06 Å [anticuboctahedron]"}, "shortest_distances_of_other_pairs_Å": {"Ge–Ge": 3.91}, "lowest_mixture_of_other_formulas": [{"formula": "Ti2Ge", "space_group": "P-62m", "share_of_atoms": 0.75, "formation_energy_eV_per_atom": -0.67, "structure_is_from": "Alexandria"}, {"formula": "Ti", "share_of_atoms": 0.25}], "energy_above_that_mixture_meV_per_atom": 47}, "structure": {"cell": {"a": 6.069, "b": 9.263, "c": 4.559}, "sites": [["Ti", "4c", 0, 0.1323, 0.25], ["Ti", "8g", 0.2243, 0.4026, 0.25], ["Ge", "4c", 0, 0.6712, 0.25]], "relaxed_in": "r²SCAN", "before_relaxation": {"source": "a calculated one from the Open Quantum Materials Database", "space_group": "Cmcm", "cell": {"a": 6.047, "b": 9.214, "c": 4.586}, "sites": [["Ti", "4c", 0, 0.1303, 0.25], ["Ti", "8g", 0.2241, 0.404, 0.25], ["Ge", "4c", 0, 0.672, 0.25]]}}, "notes_on_the_results": {"notes": ["Another structure of this formula, one built by analogy in space group P4_2/n, lies 40 meV per atom below the crystal. That structure has a formation energy of −0.496 eV per atom and 16.9 Å³ per atom, and is listed with 32 atoms in its primitive cell. On its own mesh of k-points, that structure's gap is zero in r²SCAN.", "Another structure of this formula, one from the Materials Project in space group I-4, lies 30 meV per atom below the crystal.", "The magnetic order is undecided, since the lowest states are too close to rank with confidence. Only some starts reach its moments, and DFT often gives such a metal moments that the real one lacks, so this one's may not be real."]}, "run_times": {"relaxation_and_ground_state": ["The learned potential PET-MAD, first guess at the structure, which DFT may not use (8 atoms): 11 s on 4 vCPUs (AMD EPYC).", "r²SCAN single point, 9 runs (8 atoms): from 9 s (240 k-points, light settings) to 36 s (240 k-points, spin-polarised, light settings) on 4 vCPUs (AMD EPYC), summing to 2.6 min.", "r²SCAN single point, 8 runs (spin-polarised): from 13 s (16 atoms, 120 k-points, light settings) to 25 s (8 atoms, 672 k-points) on 16 vCPUs (AMD EPYC), summing to 2.8 min.", "r²SCAN relaxation, 3 runs (8 atoms, 288 k-points, spin-polarised): from 22 s (9 steps) to 32 s (5 steps) on 16 vCPUs (AMD EPYC), summing to 77 s.", "r²SCAN single point with band energies (8 atoms, 672 k-points, bands at 283 k-points, spin-polarised): 49 s on 16 vCPUs (AMD EPYC).", "Together these used 89 vCPU-minutes."]}}